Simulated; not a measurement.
{"formula": "InCrUO6", "space_group": "P-31c", "property": "relaxed structure and formation energy", "method": {"name": "r²SCAN+U (U = 1 eV on Cr and 1 eV on uranium)", "program": "dft", "known_error": "On oxides and halides of Ce and uranium in our tests, it missed measured formation enthalpies by 0.04 eV per atom on average."}, "notes": ["A learned potential took the relaxation's first steps, and DFT finished it. No distortion of lower symmetry was looked for, except any that an order of spins or orbitals brings, so the crystal may be unstable against one.", "The values with spin–orbit coupling rest on a further run, with no atom moved and the spins started along c. All the others leave it out.", "The hull is built from a list of measured and predicted phases of these elements, in the same method. Most of those were relaxed by a learned potential and then loosely by DFT, which in a few left the potential's cell as it was.", "The energies of the metals with a U, and of O₂, F₂ and Cl₂, each have a shift that is fitted to measured formation enthalpies.", "Through its 6 O, In shares edges with 3 Cr, and corners with 6 U. Through its 6 O, Cr shares edges with 3 In, and corners with 6 U. Through its 6 O, U shares corners with 6 In and 6 Cr.", "Our list of phases has no other structure of this formula, so none was compared.", "Uranium has no stable isotope, so this crystal is radioactive.", "The formation energy isn't corrected for spin–orbit coupling.", "In our tests on oxides, the gap in r²SCAN with a U missed measured ones by 0.5 eV on average, and was about as often too wide as too narrow.", "With spin–orbit coupling a gap in r²SCAN+U is usually too narrow, so it needn't be nearer the real one than the gap without.", "r²SCAN+U can choose the wrong magnetic order, or give one to a crystal that really has none."], "values": {"formation_energy_eV_per_atom": -2.564, "energy_above_hull_meV_per_atom": 42, "band_gap_eV": 1.44, "gap_is_direct": true, "least_direct_gap_eV": 1.44, "density_g_per_cm3": 7.64, "volume_Å3_per_atom": 12.1, "magnetic_order": "ferromagnetic", "kind_of_order_is_decided_in_this_method": true, "net_moment_μB_per_formula_unit": 3.0, "band_gap_with_spin_orbit_eV": 1.28, "dimensions_of_bonding": 3, "is_polar": false, "nearest_neighbours_Å": {"Cr–O": 1.99, "U–O": 2.1, "In–O": 2.15}, "neighbours": {"In": "6 O at 2.15 Å [InO₆ octahedron, angles 83 to 95°]", "Cr": "6 O at 1.99 Å [CrO₆ octahedron]", "U": "6 O at 2.10 Å [UO₆ octahedron]", "O": "1 Cr at 1.99 Å, 1 U at 2.10 Å and 1 In at 2.15 Å"}, "shortest_distances_of_other_pairs_Å": {"In–Cr": 3.01, "In–U": 3.8, "Cr–U": 3.8}, "lowest_mixture_of_other_formulas": [{"formula": "Cr2UO6", "space_group": "P-31m", "share_of_atoms": 0.5, "formation_energy_eV_per_atom": -2.734, "structure_is_from": "the Materials Project"}, {"formula": "In2O3", "space_group": "Ia-3", "share_of_atoms": 0.278, "formation_energy_eV_per_atom": -1.94, "structure_is_from": "the Materials Project"}, {"formula": "UO3", "space_group": "I4/mmm", "share_of_atoms": 0.222, "formation_energy_eV_per_atom": -3.15, "structure_is_from": "our own calculations"}], "energy_above_that_mixture_meV_per_atom": 42}, "structure": {"cell": {"a": 5.21, "c": 9.268}, "sites": [["In", "2c", "1/3", "2/3", 0.25], ["Cr", "2d", "2/3", "1/3", 0.25], ["U", "2b", 0, 0, 0], ["O", "12i", 0.0247, 0.3436, 0.6291]], "relaxed_in": "r²SCAN+U (U = 1 eV on Cr and 1 eV on uranium)", "before_relaxation": {"source": "a calculated one from the Alexandria database", "space_group": "P-31c", "cell": {"a": 5.279, "c": 9.343}, "sites": [["In", "2c", "1/3", "2/3", 0.25], ["Cr", "2d", "2/3", "1/3", 0.25], ["U", "2b", 0, 0, 0], ["O", "12i", 0.0234, 0.3406, 0.6282]]}}, "notes_on_the_results": {"notes": ["The formation energy is relative to tetragonal In, Cr's fitted energy, uranium's fitted energy and O₂'s fitted energy.", "Occupations of the d and f shells' natural orbitals, out of 1 for each spin, with U = 1 eV on Cr and 1 eV on uranium: Cr, majority 0.97 × 3, 0.31 × 2 and minority 0.24 × 2, 0.09 × 3; U, majority 0.28 × 3, 0.17 × 2, 0.11, 0.01 and minority 0.26 × 2, 0.25, 0.13 × 2, 0.10, 0.01.", "The band gap is direct, at M. Both edges of the gap belong to the majority spin."]}, "run_times": {"relaxation_and_ground_state": ["The learned potential PET-OMat, first guess at the structure, which DFT may not use (18 atoms): 8 s on 4 vCPUs (AMD EPYC).", "r²SCAN+U single point, 5 runs (18 atoms): from 5 s (48 k-points, light settings) to 13 s (48 k-points, spin-polarised) on 4 vCPUs (AMD EPYC), summing to 42 s.", "r²SCAN+U single point, 6 runs (spin-polarised): from 7 s (36 atoms, 24 k-points, light settings) to 26 s (36 atoms, 32 k-points, light settings) on 16 vCPUs, summing to 88 s.", "r²SCAN+U relaxation (18 atoms, 48 k-points, spin-polarised, 5 steps): 17 s on 16 vCPUs (AMD EPYC).", "r²SCAN+U single point with band energies, 2 runs (18 atoms, 196 k-points, spin-polarised): 9 s (bands at 6 k-points) and 34 s (bands at 54 k-points) on 16 vCPUs.", "r²SCAN+U single point with band energies (18 atoms, 48 k-points, bands at 13 k-points, spin-polarised): 19 s on 4 vCPUs (AMD EPYC).", "r²SCAN+U+SOC single point with band energies, 2 runs (18 atoms, 48 k-points): 74 s (bands at 13 k-points) and 3.1 min (with a search for the band edges over many further k-points) on 16 vCPUs.", "Together these used 1.9 vCPU-hours."]}}